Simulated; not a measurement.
{"formula": "Ni2MnSb", "space_group": "Fm-3m", "property": "relaxed structure and formation energy", "method": {"name": "r²SCAN", "program": "dft", "known_error": "On magnetic metals in our tests, it missed measured formation enthalpies by 0.08 eV per atom and volumes by 2% on average."}, "notes": ["A learned potential took the relaxation's first steps, and DFT finished it. No distortion of lower symmetry was looked for, except any that an order of spins or orbitals brings, so the crystal may be unstable against one.", "The values with spin–orbit coupling rest on a further run, with no atom moved and the spins started along c. All the others leave it out.", "The hull is built from a list of measured and predicted phases of these elements, in the same method. Most of those were relaxed by a learned potential and then loosely by DFT, which in a few left the potential's cell as it was.", "In our tests the cohesive energies of 22 transition metals missed by 0.4 eV per atom on average, and a compound carries its elements' errors in proportion.", "The states at the Fermi level are averaged over about 0.1 eV.", "r²SCAN can give a metal moments that are too large, or that the real one lacks, and can choose the wrong order."], "structure": {"cell": {"a": 6.029}, "sites": [["Ni", "8c", 0.25, 0.25, 0.25], ["Mn", "4a", 0, 0, 0], ["Sb", "4b", 0.5, 0.5, 0.5]], "relaxed_in": "r²SCAN", "before_relaxation": {"source": "a measured one from the Crystallography Open Database", "space_group": "Fm-3m", "cell": {"a": 6}, "sites": [["Ni", "8c", 0.25, 0.25, 0.25], ["Mn", "4a", 0, 0, 0], ["Sb", "4b", 0.5, 0.5, 0.5]]}}, "values": {"formation_energy_eV_per_atom": -0.191, "energy_above_hull_meV_per_atom": 109, "cohesive_energy_eV_per_atom": 3.96, "band_gap_eV": 0.0, "states_at_fermi_level_per_eV_per_atom": 0.51, "unenhanced_sommerfeld_coefficient_mJ_per_K2_per_mol_of_atoms": 1.21, "density_g_per_cm3": 8.91, "volume_Å3_per_atom": 13.7, "magnetic_order": "ferromagnetic", "kind_of_order_is_decided_in_this_method": true, "net_moment_μB_per_formula_unit": 4.33, "formation_energy_with_spin_orbit_eV_per_atom": -0.186, "band_gap_with_spin_orbit_eV": 0.0, "states_at_fermi_level_with_spin_orbit_per_eV_per_atom": 0.52, "dimensions_of_bonding": 3, "is_polar": false, "nearest_neighbours_Å": {"Ni–Mn": 2.61, "Ni–Sb": 2.61}, "neighbours": {"Ni": "4 Mn at 2.61 Å, 4 Sb at 2.61 Å and 6 Ni at 3.01 Å", "Mn": "8 Ni at 2.61 Å and 6 Sb at 3.01 Å", "Sb": "8 Ni at 2.61 Å and 6 Mn at 3.01 Å"}, "lowest_mixture_of_other_formulas": [{"formula": "MnNiSb", "space_group": "F-43m", "share_of_atoms": 0.5, "formation_energy_eV_per_atom": -0.38, "structure_is_from": "the Materials Project"}, {"formula": "MnNi3", "space_group": "Pm-3m", "share_of_atoms": 0.333, "formation_energy_eV_per_atom": -0.203, "structure_is_from": "the Materials Project"}, {"formula": "NiSb", "space_group": "P6_3/mmc", "share_of_atoms": 0.167, "formation_energy_eV_per_atom": -0.255, "structure_is_from": "the Materials Project"}], "energy_above_that_mixture_meV_per_atom": 109}, "measured": ["Measured at an unlisted temperature: a = 6.000 Å (Hyperfine Interactions 16, 685, 1983; COD 1538222). The relaxed volume is 1.5% larger.", "The measured magnetic order of its Mn atoms is ferromagnetic (quoted by Samanta et al., Journal of Physics D: Applied Physics, 2020).", "The measured Curie temperature of its Mn atoms is 365 K (quoted by Şaşıoğlu et al., arXiv:cond-mat/0504685, 2005).", "The measured Weiss temperature is 408 K (quoted by Kanomata et al., Metals, 2025).", "A real order can be non-collinear, or repeat over a longer distance than any of the few arrangements that are calculated.", "Measured: saturation moment per atom 0.805 μB (low-temperature magnetization).", "Measured: saturation moment per atom 0.8175 μB (low-temperature magnetization).", "Measured: saturation moment per atom 0.825 μB.", "Measured: volume 13.50 Å³/atom (diffraction)."], "notes_on_the_results": {"notes": ["The formation energy is relative to ferromagnetic fcc Ni, antiferromagnetic δ-Mn (lower in r²SCAN than its usual form) and rhombohedral Sb.", "Learned potentials relaxed some other structures of this formula and put them higher, and DFT didn't calculate them. The nearest is in space group F-43m, and is estimated to lie about 180 meV per atom higher.", "The relaxed crystal is itself among the listed phases, one from the Materials Project, and the Materials Project or the COD lists a sample in its space group."]}, "run_times": {"relaxation_and_ground_state": ["r²SCAN single point, 7 runs (spin-polarised): from 5 s (4 atoms, 6×6×6 k-mesh) to 38 s (8 atoms, 768 k-points) on 4 vCPUs, summing to 2.2 min.", "r²SCAN single point (16 atoms, 1,024 k-points, spin-polarised): 34 s on 16 vCPUs (AMD EPYC).", "r²SCAN relaxation (4 atoms, 9×9×9 k-mesh, spin-polarised, 3 steps): 17 s on 4 vCPUs (AMD EPYC).", "r²SCAN relaxation, 3 runs (spin-polarised): from 38 s (4 atoms, 16×16×16 k-mesh, 3 steps) to 1.7 min (16 atoms, 196 k-points, 6 steps) on 16 vCPUs, summing to 3.0 min.", "r²SCAN single point with band energies (4 atoms, 16×16×16 k-mesh, bands at 145 k-points, spin-polarised): 66 s on 4 vCPUs (AMD EPYC).", "r²SCAN single point with density of states (4 atoms, 14×14×14 k-mesh, spin-polarised): 35 s on 4 vCPUs (Intel Xeon).", "r²SCAN+SOC single point with density of states (4 atoms, 14×14×14 k-mesh): 82 s on 16 vCPUs (Intel Xeon).", "Together these used 96 vCPU-minutes."]}}